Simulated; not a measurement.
{"formula": "La6Cu8P8O3", "space_group": "C222", "property": "relaxed structure and formation energy", "method": {"name": "r²SCAN", "program": "dft", "known_error": "On compounds other than oxides and halides in our tests, it missed measured formation enthalpies by 0.06 eV per atom and volumes by 1.6% on average. Its competing phases and elements may have used any of our builds. Put on one zero, their energies agreed within 0.13 meV per atom in nine of ten, but about one magnetic run in fifty ended in another state."}, "notes": ["A learned potential took the relaxation's first steps, and DFT finished it. No distortion of lower symmetry was looked for, except any that an order of spins or orbitals brings, so the crystal may be unstable against one.", "The hull is built from a list of measured and predicted phases of these elements, in the same method. Most of those were relaxed by a learned potential and then loosely by DFT, which in a few left the potential's cell as it was.", "In our tests the cohesive energies of 22 transition metals missed by 0.4 eV per atom on average, and a compound carries its elements' errors in proportion.", "The states at the Fermi level are averaged over about 0.1 eV.", "A label such as La1 counts that element's sites, in the structure's order.", "The formation energy is relative to double hcp La, fcc Cu, black P (measured enthalpies usually start from red P or else from white P, which lies higher) and O₂ molecules.", "Our list of phases has no other structure of this formula, so none was compared.", "r²SCAN binds monovalent Cu in oxides too weakly against divalent Cu and the metal, by about 0.1 eV for each Cu atom in our test against measurement. So it makes Cu₂O unstable against CuO and Cu, though the real one is stable.", "r²SCAN puts Cu's and Ag's filled d levels too high, so such a compound's gap is typically 0.6 to 1.1 eV too narrow, and can close."], "structure": {"cell": {"a": 5.687, "b": 26.515, "c": 5.687}, "sites": [["La", "4k", 0.25, 0.25, 0.2501], ["La", "8l", 0.2336, 0.4486, 0.7663], ["Cu", "4g", 0, 0.1553, 0], ["Cu", "4g", 0, 0.3446, 0], ["Cu", "4h", 0, 0.1566, 0.5], ["Cu", "4h", 0, 0.3446, 0.5], ["P", "8l", 0.246, 0.1088, 0.2541], ["P", "8l", 0.2498, 0.2932, 0.7507], ["O", "2a", 0, 0, 0], ["O", "2b", 0, 0.5, 0], ["O", "2c", 0.5, 0, 0.5]], "relaxed_in": "r²SCAN", "before_relaxation": {"source": "a guess, made by putting other elements into another crystal's structure, and relaxing or resizing it with learned potentials", "space_group": "C222", "cell": {"a": 5.653, "b": 26.753, "c": 5.655}, "sites": [["La", "4k", 0.25, 0.25, 0.2503], ["La", "8l", 0.2348, 0.4495, 0.765], ["Cu", "4g", 0, 0.1541, 0], ["Cu", "4g", 0, 0.3468, 0], ["Cu", "4h", 0, 0.1551, 0.5], ["Cu", "4h", 0, 0.3459, 0.5], ["P", "8l", 0.2456, 0.1056, 0.2545], ["P", "8l", 0.2492, 0.2951, 0.751], ["O", "2a", 0, 0, 0], ["O", "2b", 0, 0.5, 0], ["O", "2c", 0.5, 0, 0.5]]}}, "values": {"formation_energy_eV_per_atom": -1.433, "energy_above_hull_meV_per_atom": 22, "cohesive_energy_eV_per_atom": 5.05, "band_gap_eV": 0.0, "states_at_fermi_level_per_eV_per_atom": 0.14, "unenhanced_sommerfeld_coefficient_mJ_per_K2_per_mol_of_atoms": 0.32, "density_g_per_cm3": 6.34, "volume_Å3_per_atom": 17.15, "magnetic_order": "none", "dimensions_of_bonding": 3, "is_polar": false, "nearest_neighbours_Å": {"P–P": 2.29, "La–O": 2.32, "Cu–P": 2.35, "La–P": 3.06}, "neighbours": {"La1": "8 P (4 at 3.06 and 4 at 3.07 Å), 8 Cu (2 at 3.19, 2 at 3.21 and 4 at 3.22 Å) and 4 La at 4.02 Å [2 more P at 3.74 Å]", "La2": "3 O (1 at 2.32 and 2 at 2.43 Å), 4 P (2 at 3.17 and 2 at 3.29 Å) and 4 Cu at 3.34 to 3.52 Å", "Cu1, Cu2 and Cu4": "4 P at 2.36 to 2.43 Å, 4 Cu at 2.84 Å and 4 La at 3.21 to 3.42 Å [CuP₄ tetrahedron, angles 106 to 118°]", "Cu3": "4 P (2 at 2.35 and 2 at 2.41 Å), 4 Cu at 2.84 Å and 2 La at 3.19 Å [CuP₄ tetrahedron, angles 107 to 115°]", "P1": "4 Cu (1 at 2.35, 2 at 2.36 and 1 at 2.39 Å) and 4 La (2 at 3.17 and 2 at 3.29 Å)", "P2": "1 P at 2.29 Å, 4 Cu (1 at 2.41 and 3 at 2.43 Å) and 4 La (2 at 3.06 and 2 at 3.07 Å)", "O1 and O3": "4 La at 2.43 Å", "O2": "4 La at 2.32 Å"}, "shortest_distances_of_other_pairs_Å": {"La–La": 3.76}, "lowest_mixture_of_other_formulas": [{"formula": "La3Cu4P4O2", "space_group": "I4/mmm", "share_of_atoms": 0.78, "formation_energy_eV_per_atom": -1.57, "structure_is_from": "the Materials Project"}, {"formula": "LaCu4P2", "space_group": "Pnnm", "share_of_atoms": 0.14, "formation_energy_eV_per_atom": -0.604, "structure_is_from": "the Materials Project"}, {"formula": "LaP", "space_group": "Fm-3m", "share_of_atoms": 0.08, "formation_energy_eV_per_atom": -1.823, "structure_is_from": "the Materials Project"}], "energy_above_that_mixture_meV_per_atom": 22}, "notes_on_the_results": {"notes": ["Through its 8 P, La1 shares faces with 4 La, edges with 4 La and 8 Cu, and corners with 16 Cu. Through its 4 P and 3 O, La2 shares faces with 3 La, edges with 3 La and 4 Cu, and corners with 6 La and 8 Cu. Through its 4 P, each Cu shares edges with 4 La and 4 Cu, and corners with 8 La and 4 Cu (Cu–P–Cu 112 to 117°).", "The relaxed crystal is itself among the listed phases, one built by analogy with a form of Sm₆Cu₈P₈O₃.", "No lower state came from starting with parallel spins.", "It has no gap, as the valence and conduction bands overlap, by at least 0.28 eV."]}, "run_times": {"relaxation_and_ground_state": ["The learned potential PET-MAD, first guess at the structure, which DFT may not use (25 atoms): 14 s on 4 vCPUs (AMD EPYC).", "r²SCAN single point, 2 runs (25 atoms): 40 s (72 k-points, light settings) and 53 s (20 k-points, spin-polarised) on 4 vCPUs.", "r²SCAN single point, 3 runs (25 atoms): from 22 s (72 k-points, spin-polarised, light settings) to 34 s (200 k-points) on 16 vCPUs (AMD EPYC), summing to 82 s.", "r²SCAN relaxation (25 atoms, 100 k-points, 6 steps): 38 s on 16 vCPUs (Intel Xeon).", "r²SCAN single point with band energies, 3 runs (25 atoms, 100 k-points): from 32 s (bands at 37 k-points) to 61 s (bands at 123 k-points) on 16 vCPUs (AMD EPYC), summing to 2.1 min.", "Together these used 72 vCPU-minutes."]}}